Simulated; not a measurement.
{"formula": "C16H10Fe4O12S4", "space_group": "P-1", "property": "orbital make-up of the electronic states", "method": {"name": "r²SCAN+rVV10, with Löwdin's projections of the states", "program": "our DFT code", "known_error": "In our tests on 61 crystals, our DFT code and VASP agreed within 0.05 eV on a centre and 1 point on a share nine times in ten, but another choice of orbitals often changes a share by 10 to 60% of itself, and typically moves a centre by 0.1 eV, or by 0.3 for an early metal's d and 0.7 for a metal's p."}, "notes": ["Our DFT code projects the states on free atoms' orbitals, made orthogonal by Löwdin's method, and our own script averages over energy, so counts and shares are approximate.", "A shell's centre is the mean energy of the middle 80% of its filled states, over all its element's atoms, and its marks are the means around their 10% and 90% points. Its count includes its share of the bonds, so a formally empty shell has one too.", "What a shell has below the lowest energy that is counted, as in the 2s bands of N, O and F, is left out, so its count can be short.", "Energies are from the valence-band top, and states are counted down to −12 eV. A shell may have gaps between its marks, so its centre is a mean and needn't be a level. Weight in a distant band can pull a mark far out, and the centre too.", "The shares of the highest filled and the lowest empty state are means over any states that are degenerate with them. Those within 0.3 eV can differ, since a flatter band nearby can outweigh that state.", "The rest of the states lies in shells that aren't named, such as most elements' outer s, or in no orbital, as between the atoms. Most metals' empty p shells aren't projected on, so their neighbours' counts and shares take in part of that weight.", "The remaining notes are on the crystal's structure and ground state.", "In a crystal of molecules, the gap in r²SCAN+rVV10 was typically 35 to 45% narrower than by G₀W₀ in our tests."], "values": {"filled_shells": {"Fe 3d": {"electrons_per_atom": 6.9, "centre_eV": -1.93, "lower_mark_eV": -6.0, "upper_mark_eV": -0.5}, "H 1s": {"electrons_per_atom": 0.7, "centre_eV": -4.99, "lower_mark_eV": -10.0, "upper_mark_eV": -2.6}, "C 2p": {"electrons_per_atom": 2.4, "centre_eV": -5.55, "lower_mark_eV": -7.6, "upper_mark_eV": -2.4}, "O 2p": {"electrons_per_atom": 4.4, "centre_eV": -6.32, "lower_mark_eV": -8.9, "upper_mark_eV": -3.6}, "S 3p": {"electrons_per_atom": 4.1, "centre_eV": -3.0, "lower_mark_eV": -6.4, "upper_mark_eV": -0.8}}, "shares_within_0.3_eV_of_the_valence_band_top_percent": {"Fe 3d": 48, "S 3p": 14, "C 2p": 13, "O 2p": 8, "H 1s": 1, "the rest": 16}, "shares_within_0.3_eV_of_the_conduction_band_bottom_percent": {"Fe 3d": 54, "C 2p": 12, "S 3p": 10, "O 2p": 6, "the rest": 18}, "shares_of_the_highest_filled_state_percent": {"Fe 3d": 44, "S 3p": 23, "C 2p": 12, "O 2p": 7, "H 1s": 1, "the rest": 14}, "shares_of_the_lowest_empty_state_percent": {"Fe 3d": 53, "C 2p": 12, "S 3p": 10, "O 2p": 6, "the rest": 18}}, "structure": {"cell": {"a": 8.161, "b": 9.12, "c": 9.671, "alpha": 85.23, "beta": 70.76, "gamma": 65.58}, "sites": [["Fe", "2i", 0.1581, 0.2667, 0.1316], ["Fe", "2i", 0.1843, 0.9959, 0.2251], ["H", "2i", 0.14, 0.4084, 0.5792], ["H", "2i", 0.2459, 0.4614, 0.403], ["H", "2i", 0.3405, 0.1152, 0.5043], ["H", "2i", 0.3841, 0.3708, 0.5183], ["H", "2i", 0.4531, 0.1649, 0.3284], ["C", "2i", 0.0592, 0.9631, 0.6938], ["C", "2i", 0.0925, 0.6265, 0.8134], ["C", "2i", 0.1679, 0.2453, 0.9491], ["C", "2i", 0.1955, 0.9019, 0.0684], ["C", "2i", 0.2312, 0.4265, 0.1189], ["C", "2i", 0.2872, 0.8214, 0.315], ["C", "2i", 0.2692, 0.3713, 0.4841], ["C", "2i", 0.3225, 0.2044, 0.4218], ["O", "2i", 0.1696, 0.2319, 0.8316], ["O", "2i", 0.2187, 0.9318, 0.643], ["O", "2i", 0.1993, 0.8446, 0.9657], ["O", "2i", 0.2546, 0.5594, 0.7785], ["O", "2i", 0.2779, 0.53, 0.1128], ["O", "2i", 0.3524, 0.707, 0.3716], ["S", "2i", 0.1243, 0.2081, 0.3696], ["S", "2i", 0.4345, 0.0527, 0.1086]], "relaxed_in": "r²SCAN+rVV10", "starting_structure": "a measured one from the Crystallography Open Database"}, "ground_state": {"method": "r²SCAN+rVV10", "program": "our DFT code", "energy_above_hull_meV_per_atom": 272, "magnetic_order": "none"}, "notes_on_the_results": {"notes": ["The remaining notes are on the crystal's structure and ground state.", "Its volume ends 9% smaller than in the measured structure from which it began. The calculation leaves out thermal and zero-point expansion."]}, "run_times": {"this_property": ["Our DFT code, r²SCAN+rVV10 single point with density of states (46 atoms, 36 k-points, 336-point k-mesh for the density of states): 6.0 min on 16 vCPUs (Intel Xeon)."]}}